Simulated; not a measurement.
{"formula": "ZnAl2Te4", "space_group": "I-4", "property": "point defect", "of": {"defect": "Al on Zn's site"}, "method": {"name": "r²SCAN+rVV10 supercell at one k-point, searched from several starting structures in PBEsol, corrected for its size, and set against HSE06's band edges", "program": "VASP 6.6.1, with our DFT code for the band edges and the permittivity, and pydefect 0.10.1 for the correction", "known_error": "This sort of defect wasn't checked systematically, but donors' levels deeper than 0.1 eV were 0.4 eV from measured ones on average, and anion vacancies' 0.6 eV; formation energies were 0.5 eV off for Schottky and Frenkel pairs, nearly all in halides, and a like calculation of neutral oxygen vacancies was 0.8 eV off."}, "notes": ["Charges from +1 to −1 were calculated, in a supercell of 56 atoms whose images lie 12.0 Å apart. There, at one mean-value k-point, away from Γ, VASP relaxed twelve defect structures with PBEsol, and then, with r²SCAN+rVV10, the best at each charge that the defect held. A relaxation stops, often at its first step in the second functional, once it is predicted to gain under 4 meV more in the first or 8 meV in the second, and that gain is counted. One that runs out of steps may have up to 50 meV left. The size correction (after Kumagai and Oba) uses a static permittivity of 9.6 to 9.8 by axis.", "The remaining notes are on the crystal's structure and ground state.", "The gap in r²SCAN+rVV10 is typically 20 to 30% too narrow, by our tests.", "With spin–orbit coupling a gap in r²SCAN+rVV10 is usually too narrow, so it needn't be nearer the real one than the gap without."], "caution": "Some of these results are doubtful; see the notes after them.", "structure": {"cell": {"a": 6, "c": 11.829}, "sites": [["Zn", "2a", 0, 0, 0], ["Al", "2b", 0, 0, 0.5], ["Al", "2c", 0, 0.5, 0.25], ["Te", "8g", 0.2349, 0.2617, 0.6328]], "relaxed_in": "r²SCAN+rVV10", "starting_structure": "a calculated one from the Materials Project"}, "values": {"host_band_gap_eV": 2.44, "stable_charges": [1, -1], "transition_levels": [{"charges": "+1/-1", "above_valence_band_eV": 2.13, "below_conduction_band_eV": 0.31}], "formation_energy_with_fermi_level_at_valence_band_top_eV": {"+1": -1.17, "-1": 3.09}, "formation_energy_with_fermi_level_in_mid_gap_eV": 0.05, "growth_for_these_energies": {"favours_the_defect": "most", "chemical_potentials_from_elements_at_0_K_eV": {"Al": 0.0, "Zn": -0.33}, "in_equilibrium_with": ["elemental Al", "solid Al₇Te₁₀ from the Materials Project"]}, "opposite_growth": {"chemical_potentials_from_elements_at_0_K_eV": {"Al": -1.4, "Zn": -1.07}, "in_equilibrium_with": ["elemental Te", "solid ZnTe from the Materials Project"], "adds_to_formation_energy_eV": 0.66}}, "ground_state": {"method": "r²SCAN+rVV10", "program": "our DFT code", "energy_above_hull_meV_per_atom": 0, "magnetic_order": "none"}, "notes_on_the_results": {"notes": ["Aligned by the mean electrostatic potential, HSE06's valence-band top lies 0.26 eV below r²SCAN+rVV10's, and its conduction-band bottom 0.15 eV above r²SCAN+rVV10's, whose gap is 2.04 eV with the supercell's settings. These values leave out spin–orbit coupling, which narrows the ground state's gap by 0.27 eV. Unless it is said below, a deep level stays put while those edges move, so its depth changes by that edge's shift.", "The level (+1/−1) takes more than one electron at once (negative U), and there the charge 0 lies 0.26 eV higher by a hydrogen-like estimate.", "At a charge of +1, it has 4 Te at 2.66 Å, where Zn had 4 Te at 2.65 Å. At a charge of −1, it has 3 Te at 2.73 to 2.84 Å and 2 Al at 2.84 to 2.94 Å, where Zn had 4 Te at 2.65 Å (of which 1 Te is now 4.28 Å away), and lies 1.8 Å off the site.", "With the Fermi level less than 1.17 eV above the valence-band top its energy is below zero, so it would form until it had pushed the Fermi level back.", "Only the nearest neighbours are listed, so longer bonds may be left out. HSE06 often makes so wide a gap too narrow, by a few tenths of an eV or, in the widest, by over 2 eV, so levels may lie further from one edge or both than is given, and one just inside the true gap may be missed. The edges' error also passes into the formation energies of charged states, and of those with a shallow or localised carrier."]}, "run_times": {"this_property": ["Our DFT code, r²SCAN single point, 2 runs (7 atoms): 8 s (4×4×4 k-mesh) and 13 s (200 k-points) on 4 vCPUs (AMD EPYC).", "Our DFT code, r²SCAN single point with band energies, 3 runs (7 atoms): from 8 s (5×5×5 k-mesh, bands at 4 k-points) to 15 s (4×4×4 k-mesh, bands at 62 k-points) on 4 vCPUs (AMD EPYC), summing to 37 s.", "Our DFT code, HSE06 single point with band energies (7 atoms, 4×4×4 k-mesh, bands at 2 k-points): 48 s on 16 vCPUs (AMD EPYC).", "Our DFT code, r²SCAN DFPT Γ-point phonons, permittivity and Born charges with their ground state (7 atoms, 75 k-points, 7×7×7 k-mesh for the density and further k-points of its own for the field's response): 44 s on 16 vCPUs (AMD EPYC).", "pydefect, finite-size charge corrections, 11 runs: 2 to 3 s each on 4 vCPUs (AMD EPYC), summing to 30 s.", "Its runs, timed or not, include those on the perfect crystal, and any on an element, but not those behind its hull of competing phases."]}}